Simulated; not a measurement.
{"formula": "BiCo2BP2O10", "space_group": "P2_1/m", "property": "electric field gradients and quadrupole couplings", "method": {"name": "r²SCAN+U (U = 2.3 eV on Co)", "program": "dft", "known_error": "In our tests on 74 crystals, none a known magnet or with a U, 83 quadrupole couplings lay typically 10% from the measured ones, but small ones can be far off, and in four salts with nearly degenerate d orbitals Fe's Mössbauer splittings were mostly 1.6 to 3 times too large."}, "notes": ["The gradients are for atoms at rest. Vzz is the tensor's principal value of largest size. A coupling is the size of eQVzz/h, for the isotope's tabulated quadrupole moment Q (Stone, IAEA, INDC(NDS)-0833, 2021, and for Bi arXiv:2503.19488). A site's number counts its element's sites in the structure's order. The gradients are calculated with harder PAW data than usual, which can change the gradients at elements other than Bi by about a tenth.", "Spin–orbit coupling is left out, which can move the gradients at and beside Bi. In our tests it moved some heavy elements' by next to nothing, and Bi's in Bi₂Se₃ by over half.", "The gradients are those of the magnetic state, whose order, uneven filling of the orbitals or slight distortion can give a site a gradient or an asymmetry that the structure's symmetry forbids. Where it makes a site's atoms differ, the largest is given. An NQR line leaves out the hyperfine field of that order, which would split it.", "The remaining notes are on the crystal's structure and ground state.", "In our tests on oxides, the gap in r²SCAN with a U missed measured ones by 0.5 eV on average, and was about as often too wide as too narrow.", "With spin–orbit coupling a gap in r²SCAN+U is usually too narrow, so it needn't be nearer the real one than the gap without.", "r²SCAN+U can choose the wrong magnetic order, or give one to a crystal that really has none."], "caution": "Some of these results are doubtful; see the notes after them.", "structure": {"cell": {"a": 5.062, "b": 11.292, "c": 6.443, "beta": 108.2}, "sites": [["Bi", "2e", 0.2479, 0.25, 0.0612], ["Co", "4f", 0.1451, 0.605, 0.6601], ["B", "2e", 0.4328, 0.25, 0.5145], ["P", "4f", 0.2989, 0.5639, 0.2139], ["O", "2e", 0.1439, 0.25, 0.3596], ["O", "2e", 0.6218, 0.25, 0.3859], ["O", "4f", 0.0955, 0.5466, 0.3458], ["O", "4f", 0.145, 0.6245, 0.9953], ["O", "4f", 0.4323, 0.0524, 0.1788], ["O", "4f", 0.457, 0.1442, 0.6554]], "relaxed_in": "r²SCAN+U (U = 2.3 eV on Co)", "starting_structure": "a measured one from the Crystallography Open Database"}, "values": {"sites": {"Bi": {"Vzz_1e21_V_per_m2": -64.7, "asymmetry": 0.36, "Vzz_axis": "towards a neighbouring O", "isotope": "209Bi", "quadrupole_coupling_size_MHz": 661, "highest_NQR_line_MHz": 109}, "Co": {"Vzz_1e21_V_per_m2": -7.96, "asymmetry": 0.91, "isotope": "59Co", "quadrupole_coupling_size_MHz": 80.9, "highest_NQR_line_MHz": 15.8}, "B": {"Vzz_1e21_V_per_m2": -0.56, "asymmetry": 0.86, "isotope": "11B", "quadrupole_coupling_size_MHz": 0.547, "highest_NQR_line_MHz": 0.305}, "P": {"Vzz_1e21_V_per_m2": 2.17, "asymmetry": 0.35}, "O1": {"Vzz_1e21_V_per_m2": -5.03, "asymmetry": 0.76, "isotope": "17O", "quadrupole_coupling_size_MHz": 3.11, "highest_NQR_line_MHz": 0.858}, "O2": {"Vzz_1e21_V_per_m2": 5.96, "asymmetry": 0.5, "isotope": "17O", "quadrupole_coupling_size_MHz": 3.69, "highest_NQR_line_MHz": 1.06}, "O3": {"Vzz_1e21_V_per_m2": 8.56, "asymmetry": 0.54, "isotope": "17O", "quadrupole_coupling_size_MHz": 5.3, "highest_NQR_line_MHz": 1.51}, "O4": {"Vzz_1e21_V_per_m2": 8.87, "asymmetry": 0.65, "isotope": "17O", "quadrupole_coupling_size_MHz": 5.49, "highest_NQR_line_MHz": 1.54}, "O5": {"Vzz_1e21_V_per_m2": 9.09, "asymmetry": 0.66, "isotope": "17O", "quadrupole_coupling_size_MHz": 5.63, "highest_NQR_line_MHz": 1.57}, "O6": {"Vzz_1e21_V_per_m2": 11.7, "asymmetry": 0.4, "isotope": "17O", "quadrupole_coupling_size_MHz": 7.27, "highest_NQR_line_MHz": 2.12}}}, "ground_state": {"method": "r²SCAN+U", "program": "dft", "energy_above_hull_meV_per_atom": 0, "magnetic_order": "antiferromagnetic"}, "notes_on_the_results": {"notes": ["By Löwdin's projections, Bi's p orbital along the axis of Vzz holds 0.60 electrons, and the two across it 0.47 each on average. These counts move charge from anions to cations, so they compare only between sites with like neighbours, and to about 0.03 electron. In our tests an imbalance of under 0.2 electron followed the gradient poorly.", "Where the asymmetry is near 1, Vzz's sign and axis say little.", "The remaining notes are on the crystal's structure and ground state.", "The electrons with a U may settle in several states, and this is the lowest that a search found in this cell.", "The ground state's band edges weren't searched for again with spin–orbit coupling, so its gap with that may be too wide."]}, "run_times": {"this_property": ["r²SCAN+U single point with electric field gradients (64 atoms, 60 k-points, spin-polarised, 800 eV cutoff): 3.6 min on 16 vCPUs (AMD EPYC).", "r²SCAN+U single point (64 atoms, 60 k-points, spin-polarised): 1.8 min on 16 vCPUs (Intel Xeon).", "Together these used 88 vCPU-minutes."]}}